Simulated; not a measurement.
{"formula": "CrWO4", "space_group": "Cmmm", "property": "Bader charges", "method": {"name": "r²SCAN+U (U = 1 eV on Cr and 3 eV on W), with Bader's analysis of the density", "program": "our DFT code", "known_error": "In our tests on over 100 crystals, our DFT code's and VASP's mean charges of an element differed by 0.01 e in the median, and by about 0.3 e at most, in perchlorates, where our DFT code's match a calculation with all the electrons."}, "notes": ["A Bader charge is not an oxidation state: in a salt it's usually smaller, and in an alloy it also counts how the atoms share the space.", "Our own script averages the atoms' charges, and gives any maximum of the density on a bond between two like atoms of a non-metal or metalloid to those atoms.", "The values leave out spin–orbit coupling.", "The remaining notes are on the crystal's structure and ground state.", "The gap in r²SCAN+U may be too narrow, but a U on Mo or W can also open a gap in a crystal that is really a metal.", "The magnetic orders were compared without spin–orbit coupling, which is strong on W, and can change which is lowest.", "r²SCAN+U can choose the wrong magnetic order, or give one to a crystal that really has none."], "caution": "The crystal's structure or ground state is in some doubt; see the notes after the results.", "structure": {"cell": {"a": 6.367, "b": 6.479, "c": 3.108}, "sites": [["Cr", "2a", 0, 0, 0], ["W", "2c", 0.5, 0, 0.5], ["O", "4h", 0.1997, 0, 0.5], ["O", "4i", 0, 0.305, 0]], "relaxed_in": "r²SCAN+U (U = 1 eV on Cr and 3 eV on W)", "starting_structure": "a calculated one from the Materials Project"}, "values": {"mean_charges_e": {"Cr": 1.93, "W": 2.91, "O": -1.21}, "mean_basin_volumes_Å3": {"Cr": 7.8, "W": 9.7, "O": 11.7}}, "ground_state": {"method": "r²SCAN+U", "program": "our DFT code", "energy_above_hull_meV_per_atom": 0, "magnetic_order": "ferromagnetic"}, "notes_on_the_results": {"notes": ["The remaining notes are on the crystal's structure and ground state.", "Two compounds that might be among its lowest competing phases, W₈O₂₁ (from the Materials Project, space group Pbam, with 116 atoms in its primitive cell) and W₂₅O₇₃ (from the Materials Project, space group P2/c, with 196 atoms in its primitive cell), went uncalculated, so the energy above the hull may be too low.", "An estimate puts this formula's other structure higher. It rests on a stored DFT result in our DFT code's r²SCAN+U.", "A U works against bonds between atoms of Mo or W, and favours moments in their place: in our tests with r²SCAN, it removed the pairs of MoO₂'s measured structure, and took the real La₂Mo₂O₇ from 9 to 67 meV per atom above the hull. Here such atoms have moments and lie near enough to bond, so those moments, the structure and any gap may be false, and the crystal may seem more stable than it is."]}, "run_times": {"this_property": ["Our DFT code, r²SCAN+U single point with Bader charges (6 atoms, 576 k-points, spin-polarised): 21 s on 4 vCPUs (AMD EPYC)."]}}